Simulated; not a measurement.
{"formula": "C21H16ClNO", "space_group": "P-1", "property": "electric field gradients and quadrupole couplings", "method": {"name": "r²SCAN+rVV10", "program": "dft", "known_error": "In our tests on 74 crystals, 83 quadrupole couplings of various elements lay typically 10% from the measured ones, and within 25% four times in five, though small ones can be far off."}, "notes": ["The gradients are for atoms at rest. Vzz is the tensor's principal value of largest size. A coupling is the size of eQVzz/h, for the isotope's tabulated quadrupole moment Q (Stone, IAEA, INDC(NDS)-0833, 2021). A site's number counts its element's sites in the structure's order.", "Our tests had no ²H, and no ¹⁴N in a molecule. Where water or a CH₃, NH₃ or NH₄ group turns, a measured coupling is an average, and can be far smaller.", "The remaining notes are on the crystal's structure and ground state.", "In a crystal of molecules, the gap in r²SCAN+rVV10 was typically 35 to 45% narrower than by G₀W₀ in our tests."], "caution": "Some of these results are doubtful; see the notes after them.", "structure": {"cell": {"a": 8.257, "b": 9.712, "c": 10.934, "alpha": 86.14, "beta": 75.44, "gamma": 69.49}, "sites": [["C", "2i", 0.0258, 0.1462, 0.3911], ["C", "2i", 0.0375, 0.0036, 0.2154], ["C", "2i", 0.0418, 0.9416, 0.6619], ["C", "2i", 0.1724, 0.1794, 0.3205], ["C", "2i", 0.182, 0.0395, 0.143], ["C", "2i", 0.1742, 0.4343, 0.6419], ["C", "2i", 0.1846, 0.3189, 0.7252], ["C", "2i", 0.2486, 0.1283, 0.1962], ["C", "2i", 0.2494, 0.6153, 0.0281], ["C", "2i", 0.2547, 0.9912, 0.0091], ["C", "2i", 0.2753, 0.0932, 0.9174], ["C", "2i", 0.276, 0.4892, 0.0995], ["C", "2i", 0.3091, 0.4193, 0.5325], ["C", "2i", 0.3045, 0.729, 0.0536], ["C", "2i", 0.3267, 0.1857, 0.6976], ["C", "2i", 0.3342, 0.0598, 0.7846], ["C", "2i", 0.3587, 0.4746, 0.198], ["C", "2i", 0.3879, 0.712, 0.1528], ["C", "2i", 0.4145, 0.5866, 0.2244], ["C", "2i", 0.452, 0.2871, 0.5044], ["C", "2i", 0.4591, 0.1697, 0.5854], ["H", "2i", 0.0147, 0.0647, 0.8263], ["H", "2i", 0.0347, 0.8125, 0.5123], ["H", "2i", 0.0618, 0.5363, 0.6631], ["H", "2i", 0.0798, 0.3314, 0.8109], ["H", "2i", 0.1571, 0.9668, 0.6086], ["H", "2i", 0.2287, 0.2436, 0.3633], ["H", "2i", 0.2312, 0.4038, 0.0772], ["H", "2i", 0.2345, 0.206, 0.9489], ["H", "2i", 0.302, 0.5108, 0.4691], ["H", "2i", 0.3143, 0.8345, 0.8798], ["H", "2i", 0.3636, 0.1533, 0.1414], ["H", "2i", 0.3825, 0.3749, 0.252], ["H", "2i", 0.4355, 0.7972, 0.1712], ["H", "2i", 0.4842, 0.5751, 0.2983], ["H", "2i", 0.4327, 0.9349, 0.4363], ["H", "2i", 0.4434, 0.726, 0.5815], ["O", "2i", 0.3868, 0.9324, 0.739], ["N", "2i", 0.2846, 0.8511, 0.9758], ["Cl", "2i", 0.1477, 0.6312, 0.9046]], "relaxed_in": "r²SCAN+rVV10", "starting_structure": "a measured one from the Crystallography Open Database"}, "values": {"sites": {"C1": {"Vzz_1e21_V_per_m2": 3.14, "asymmetry": 0.13}, "C2": {"Vzz_1e21_V_per_m2": 2.88, "asymmetry": 0.17}, "C3": {"Vzz_1e21_V_per_m2": 3.14, "asymmetry": 0.05}, "C4": {"Vzz_1e21_V_per_m2": 3.06, "asymmetry": 0.07}, "C5": {"Vzz_1e21_V_per_m2": 2.1, "asymmetry": 0.78}, "C6": {"Vzz_1e21_V_per_m2": 3.08, "asymmetry": 0.1}, "C7": {"Vzz_1e21_V_per_m2": 3.06, "asymmetry": 0.13}, "C8": {"Vzz_1e21_V_per_m2": 2.86, "asymmetry": 0.15}, "C9": {"Vzz_1e21_V_per_m2": 3.18, "asymmetry": 0.95}, "C10": {"Vzz_1e21_V_per_m2": -3.22, "asymmetry": 0.96}, "C11": {"Vzz_1e21_V_per_m2": 0.52, "asymmetry": 0.62}, "C12": {"Vzz_1e21_V_per_m2": 2.5, "asymmetry": 0.33}, "C13": {"Vzz_1e21_V_per_m2": 3.13, "asymmetry": 0.12}, "C14": {"Vzz_1e21_V_per_m2": -2.41, "asymmetry": 0.16}, "C15": {"Vzz_1e21_V_per_m2": 2.65, "asymmetry": 0.3}, "C16": {"Vzz_1e21_V_per_m2": 4.03, "asymmetry": 0.33}, "C17": {"Vzz_1e21_V_per_m2": 2.65, "asymmetry": 0.12}, "C18": {"Vzz_1e21_V_per_m2": 2.48, "asymmetry": 0.37}, "C19": {"Vzz_1e21_V_per_m2": 2.98, "asymmetry": 0.03}, "C20": {"Vzz_1e21_V_per_m2": 3.09, "asymmetry": 0.05}, "C21": {"Vzz_1e21_V_per_m2": 3.18, "asymmetry": 0.1}, "H1": {"Vzz_1e21_V_per_m2": 2.85, "asymmetry": 0.07, "isotope": "2H", "quadrupole_coupling_size_MHz": 0.197, "highest_NQR_line_MHz": 0.151}, "H2": {"Vzz_1e21_V_per_m2": 2.87, "asymmetry": 0.05, "isotope": "2H", "quadrupole_coupling_size_MHz": 0.198, "highest_NQR_line_MHz": 0.151}, "H3": {"Vzz_1e21_V_per_m2": 2.87, "asymmetry": 0.06, "isotope": "2H", "quadrupole_coupling_size_MHz": 0.198, "highest_NQR_line_MHz": 0.151}, "H4": {"Vzz_1e21_V_per_m2": 2.87, "asymmetry": 0.06, "isotope": "2H", "quadrupole_coupling_size_MHz": 0.198, "highest_NQR_line_MHz": 0.152}, "H5": {"Vzz_1e21_V_per_m2": 2.88, "asymmetry": 0.06, "isotope": "2H", "quadrupole_coupling_size_MHz": 0.199, "highest_NQR_line_MHz": 0.152}, "H6": {"Vzz_1e21_V_per_m2": 2.87, "asymmetry": 0.06, "isotope": "2H", "quadrupole_coupling_size_MHz": 0.198, "highest_NQR_line_MHz": 0.152}, "H7": {"Vzz_1e21_V_per_m2": 2.89, "asymmetry": 0.07, "isotope": "2H", "quadrupole_coupling_size_MHz": 0.2, "highest_NQR_line_MHz": 0.153}, "H8": {"Vzz_1e21_V_per_m2": 2.96, "asymmetry": 0.12, "isotope": "2H", "quadrupole_coupling_size_MHz": 0.205, "highest_NQR_line_MHz": 0.16}, "H9": {"Vzz_1e21_V_per_m2": 2.89, "asymmetry": 0.06, "isotope": "2H", "quadrupole_coupling_size_MHz": 0.199, "highest_NQR_line_MHz": 0.153}, "H10": {"Vzz_1e21_V_per_m2": 2.92, "asymmetry": 0.2, "isotope": "2H", "quadrupole_coupling_size_MHz": 0.202, "highest_NQR_line_MHz": 0.161}, "H11": {"Vzz_1e21_V_per_m2": 2.87, "asymmetry": 0.06, "isotope": "2H", "quadrupole_coupling_size_MHz": 0.199, "highest_NQR_line_MHz": 0.152}, "H12": {"Vzz_1e21_V_per_m2": 2.88, "asymmetry": 0.07, "isotope": "2H", "quadrupole_coupling_size_MHz": 0.199, "highest_NQR_line_MHz": 0.153}, "H13": {"Vzz_1e21_V_per_m2": 2.88, "asymmetry": 0.07, "isotope": "2H", "quadrupole_coupling_size_MHz": 0.199, "highest_NQR_line_MHz": 0.153}, "H14": {"Vzz_1e21_V_per_m2": 2.85, "asymmetry": 0.06, "isotope": "2H", "quadrupole_coupling_size_MHz": 0.197, "highest_NQR_line_MHz": 0.151}, "H15": {"Vzz_1e21_V_per_m2": 2.86, "asymmetry": 0.05, "isotope": "2H", "quadrupole_coupling_size_MHz": 0.198, "highest_NQR_line_MHz": 0.151}, "H16": {"Vzz_1e21_V_per_m2": 2.85, "asymmetry": 0.07, "isotope": "2H", "quadrupole_coupling_size_MHz": 0.197, "highest_NQR_line_MHz": 0.151}, "O": {"Vzz_1e21_V_per_m2": -15.6, "asymmetry": 0.14, "isotope": "17O", "quadrupole_coupling_size_MHz": 9.66, "highest_NQR_line_MHz": 2.89}, "N": {"Vzz_1e21_V_per_m2": -6.69, "asymmetry": 0.57, "isotope": "14N", "quadrupole_coupling_size_MHz": 3.31, "highest_NQR_line_MHz": 2.95}, "Cl": {"Vzz_1e21_V_per_m2": 35.3, "asymmetry": 0.13, "Vzz_axis": "towards a neighbouring C", "isotope": "35Cl", "quadrupole_coupling_size_MHz": 69.7, "highest_NQR_line_MHz": 35.0}}}, "ground_state": {"method": "r²SCAN+rVV10", "program": "dft", "energy_above_hull_meV_per_atom": 223, "magnetic_order": "none"}, "notes_on_the_results": {"notes": ["By Löwdin's projections, Cl's p orbital along the axis of Vzz holds 1.27 electrons, and the two across it 1.93 each on average. These counts move charge from anions to cations, so they compare only between sites with like neighbours, and to about 0.03 electron. In our tests such counts followed large changes of a gradient, but not always those of about 10%.", "Where the asymmetry is near 1, Vzz's sign and axis say little.", "The remaining notes are on the crystal's structure and ground state.", "Its volume ends 8% smaller than in the measured structure from which it began. The calculation leaves out thermal and zero-point expansion."]}, "run_times": {"this_property": ["r²SCAN+rVV10 single point with electric field gradients (80 atoms, 60 k-points): 39 s on 16 vCPUs (Intel Xeon).", "r²SCAN+rVV10 single point (80 atoms, 60 k-points): 42 s on 16 vCPUs (AMD EPYC).", "Together these used 22 vCPU-minutes."]}}